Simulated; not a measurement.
{"formula": "NaCl·H2O", "space_group": "Pmma", "property": "band gap", "method": {"name": "HSE06, without phonons or spin–orbit coupling, but for the values that name the coupling", "program": "dft"}, "notes": ["Coordinates of k are in the reciprocal axes of the conventional cell."], "values": {"band_gap_eV": 6.57, "gap_type": "indirect", "valence_top_at": "zone-boundary point k = (0, 0.5, 0)", "conduction_bottom_at": "Γ", "least_direct_gap_eV": 6.63, "least_direct_gap_at": "Γ", "band_gap_with_spin_orbit_eV": 6.57}, "structure": {"cell": {"a": 6.556, "b": 3.981, "c": 5.249}, "sites": [["Na", "2a", 0, 0, 0], ["O", "2e", 0.25, 0, 0.3182], ["H", "4k", 0.25, 0.1901, 0.4355], ["Cl", "2f", 0.25, 0.5, 0.7847]], "relaxed_in": "r²SCAN+rVV10", "starting_structure": "a calculated one, made by putting other elements into a structure from the Materials Project or the Crystallography Open Database and relaxing it with the learned potential PET-OMat"}, "ground_state": {"method": "r²SCAN+rVV10", "program": "dft", "energy_above_hull_meV_per_atom": 14, "band_gap_eV": 5.72, "magnetic_order": "none"}, "notes_on_the_results": {"notes": ["Spin–orbit coupling doesn't change the gap in r²SCAN on this structure, and so is taken not to change HSE06's."], "on_the_method": {"known_error": "In our tests on 19 crystals other than halides to which it gave over 6 eV, HSE06 missed the measured gap, mostly an edge of absorption, by 0.65 eV on average, and was usually too narrow."}}, "run_times": {"this_property": ["HSE06 single point with band energies (10 atoms, 54 k-points, bands at 6 k-points): 11 s on 16 vCPUs (Intel Xeon).", "r²SCAN single point, 2 runs (10 atoms): 6 s (280 k-points) and 7 s (72 k-points) on 4 vCPUs (Intel Xeon).", "r²SCAN single point with band energies, 2 runs (10 atoms, 72 k-points): 7 s (bands at 18 k-points) and 10 s (bands at 112 k-points) on 4 vCPUs (Intel Xeon).", "r²SCAN+SOC single point with band energies (10 atoms, 72 k-points, with a search for the band edges over many further k-points): 5 s on 16 vCPUs (AMD EPYC).", "Together these used 6.3 vCPU-minutes.", "Of these, the runs added for a study of the band edges with spin–orbit coupling (methods run: r²SCAN, r²SCAN+SOC) used 3.3 vCPU-minutes.", "A calculation may also rest on runs that weren't added for it."]}}